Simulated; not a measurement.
{"formula": "Hf2RuPdBi2", "space_group": "I-42d", "property": "doping limits", "method": {"name": "r²SCAN supercells of the charged native defects, at one k-point, corrected for their size, and set against HSE06's band edges", "program": "VASP 6.6.1, with our DFT code for the band edges and the permittivity, and pydefect 0.10.1 for the correction", "known_error": "Where two crystals' limits differed by 0.75 eV or more, the one with the lower value had reached the higher measured carrier density in 26 of 26 p-type pairs, mostly against three oxides, and 36 of 47 n-type ones, and in wide gaps the limits can be too hopeful by 0.7 eV or more."}, "notes": ["A limit is the Fermi level at which the first of these native defects costs nothing, and says nothing of whether a dopant dissolves or is shallow.", "The remaining notes are on the crystal's structure and ground state.", "Without spin–orbit coupling, the gap in r²SCAN of a compound of Pb, Bi or Po can be far wider than the real one, as it is in PbTe and Bi₂Te₃."], "values": {"host_band_gap_eV": 0.55, "p_type_limit_above_valence_band_eV": 0.44, "n_type_limit_below_conduction_band_eV": -0.26, "growth_for_these_limits": "the only one that competing phases leave"}, "structure": {"cell": {"a": 6.424, "c": 12.797}, "sites": [["Hf", "8d", 0.2403, 0.25, 0.125], ["Ru", "4a", 0, 0, 0], ["Pd", "4b", 0, 0, 0.5], ["Bi", "8d", 0.7517, 0.25, 0.125]], "relaxed_in": "r²SCAN", "starting_structure": "a calculated one from the Open Quantum Materials Database"}, "ground_state": {"method": "r²SCAN", "program": "our DFT code", "energy_above_hull_meV_per_atom": 31, "magnetic_order": "none"}, "notes_on_the_results": {"notes": ["The limits are from vacancies of Hf, Ru, Pd and Bi; interstitial Hf, Ru, Pd and Bi; the antisites Hf on Ru, Hf on Pd, Hf on Bi, Ru on Hf, Ru on Pd, Ru on Bi, Pd on Hf, Pd on Ru, Pd on Bi, Bi on Hf, Bi on Ru and Bi on Pd. Net charges are in brackets, with any spin. The elements' usual charges are no guide here, so each is taken with its electrons paired at growing charges of both signs, up to one that is too great for it, and beyond 4 only as far as its ions' full charges lead. Unpaired electrons are tried where one of those states has a level for them. A listed state needn't be the defect's stable one anywhere in the gap, and at a high charge may include carriers that the host traps beside it. A defect that rebuilds its bonds in a way that wasn't calculated may cost less, which would make a limit too hopeful. The supercell has 60 atoms, and its images lie 12.0 Å apart. There, at one mean-value k-point, away from Γ, VASP relaxed 255 defect structures with PBEsol, and then, with r²SCAN, each defect's best at each charge that it held. A relaxation stops, often at its first step in the second functional, once it is predicted to gain under 4 meV more in the first or 8 meV in the second, and that gain is counted. One that runs out of steps may have up to 50 meV left. The size correction (after Kumagai and Oba) uses a static permittivity of 25 to 26 by axis, from our DFT code's perturbation theory with r²SCAN. That functional gives this crystal a direct gap of only 0.34 eV, so the permittivity is a rough one, from a coarse k-mesh that avoids the points of high symmetry.", "Aligned by the mean electrostatic potential, HSE06's valence-band top lies 0.13 eV below r²SCAN's, and its conduction-band bottom 0.09 eV above r²SCAN's, whose gap is 0.33 eV with the supercell's settings. These values leave out spin–orbit coupling, which widens the ground state's gap by 0.03 eV. The chemical potentials are bounded by the crystal's competing phases, calculated in our DFT code with r²SCAN at 0 K. Any lower form of its own formula is ignored. These energies put the crystal 31 meV per atom above its competing phases of other formulas, so it is taken as level with them, which narrows the chemical potentials' range or fixes them.", "p-type limit: 0.44 eV, counted from the valence-band top into the gap. With the Fermi level there, Pd on Ru (2+) costs nothing. This is with chemical potentials, counted from the elements at 0 K, of −0.52 eV for Hf, −1.21 eV for Ru, −1.01 eV for Pd and 0.00 eV for Bi, in equilibrium with elemental Bi, solid Hf₈Bi₉ (structure by analogy), solid HfRu from the Materials Project and solid Hf₃Pd₄Bi₄ from our own calculations. The limit depends on how stable solid Hf₈Bi₉ and solid Hf₃Pd₄Bi₄ really are, for which only a predicted structure was used.", "In that growth, with the Fermi level at the valence-band top, the formation energies, in the order in which the donors would pin it, are −0.88 eV for Pd on Ru (2+), 0.27 eV for the Ru vacancy (2+), 1.70 eV for interstitial Hf (4+), 2.33 eV for Hf on Ru (5+, spin 1/2), 1.75 eV for interstitial Hf (3+, spin 1/2), 2.49 eV for interstitial Pd (4+), 1.93 eV for interstitial Pd (3+, spin 1/2), 2.69 eV for Hf on Pd (4+), 2.75 eV for Hf on Ru (4+), 3.62 eV for Hf on Bi (5+), 2.93 eV for Hf on Bi (4+, spin 1/2), 1.50 eV for interstitial Pd (2+), 2.41 eV for Hf on Bi (3+), 1.81 eV for interstitial Ru (2+), 3.77 eV for Bi on Pd (4+, spin 1/2), 2.91 eV for Hf on Ru (3+, spin 1/2), 1.97 eV for Hf on Bi (2+, spin 3/2), 4.01 eV for Bi on Ru (4+, spin 1/2), 2.12 eV for interstitial Hf (2+, spin 1), 3.25 eV for interstitial Bi (3+), 5.04 eV for Ru on Hf (4+), 3.92 eV for Pd on Bi (3+), 3.97 eV for Bi on Pd (3+), 3.99 eV for Ru on Bi (3+), 4.07 eV for Bi on Ru (3+, spin 1), 4.18 eV for Ru on Hf (3+, spin 1/2), 2.95 eV for Ru on Pd (2+), 1.50 eV for interstitial Pd (+, spin 1/2), 3.17 eV for Pd on Hf (2+), 3.24 eV for Pd on Bi (2+, spin 1/2), 1.72 eV for Hf on Bi (+, spin 1), 3.44 eV for Hf on Pd (2+), 3.47 eV for Hf on Ru (2+, spin 1), 3.49 eV for the Hf vacancy (2+), 3.69 eV for Ru on Bi (2+, spin 1/2), 3.75 eV for Ru on Hf (2+, spin 1), 3.97 eV for Bi on Ru (2+, spin 1/2), 2.05 eV for Bi on Hf (+), 2.20 eV for interstitial Ru (+, spin 1/2), 4.40 eV for Bi on Pd (2+, spin 1/2), 2.41 eV for Ru on Pd (+, spin 3/2), 3.02 eV for Pd on Bi (+), 3.08 eV for Pd on Hf (+, spin 1/2), 3.18 eV for the Hf vacancy (+, spin 1/2), 3.64 eV for Hf on Ru (+, spin 1/2), 3.72 eV for Ru on Bi (+), 3.89 eV for Bi on Ru (+), 3.90 eV for Ru on Hf (+, spin 3/2), 4.05 eV for the Bi vacancy (+), 4.10 eV for Hf on Pd (+, spin 1/2), 4.97 eV for Bi on Pd (+) and 5.08 eV for interstitial Bi (+). Where a defect costs more at a greater charge, by these energies it never takes that charge with the Fermi level in the gap. For a lower form of interstitial Bi (+) there is only a rough estimate from PBEsol, by which it would pin the Fermi level later. Pd on Ru (2+) has 4 Bi at 2.79 Å and 4 Hf at 2.81 Å, where Ru had 4 Hf at 2.74 Å and 4 Bi at 2.77 Å.", "n-type limit: −0.26 eV, counted from the conduction-band bottom into the gap, and so inside the band. Only with the Fermi level there would Ru on Pd (2−) cost nothing. By HSE06's edges that is too near the edge to tell whether n-type doping is hindered. This is in the same growth. The limit depends on how stable solid Hf₈Bi₉ and solid Hf₃Pd₄Bi₄ really are, for which only a predicted structure was used.", "In that growth, with the Fermi level at the conduction-band bottom, the formation energies, in the order in which the acceptors would pin it, are 0.53 eV for Ru on Pd (2−), 1.65 eV for the Hf vacancy (4−), 1.70 eV for the Hf vacancy (3−, spin 1/2), 3.14 eV for Pd on Hf (4−), 3.38 eV for Pd on Bi (4−, spin 1/2), 1.91 eV for the Hf vacancy (2−, spin 1), 2.99 eV for Pd on Hf (3−, spin 1/2), 3.11 eV for Pd on Bi (3−, spin 1), 1.22 eV for Ru on Pd (−, spin 1/2), 1.30 eV for Bi on Hf (−), 5.48 eV for the Bi vacancy (4−, spin 1/2), 5.60 eV for Hf on Ru (4−), 2.89 eV for Pd on Hf (2−), 5.81 eV for Hf on Pd (4−, spin 1), 4.42 eV for Ru on Bi (3−), 3.02 eV for Pd on Bi (2−, spin 3/2), 1.51 eV for Hf on Bi (−), 5.04 eV for Hf on Ru (3−, spin 1/2), 5.08 eV for the Bi vacancy (3−, spin 1), 5.09 eV for Hf on Pd (3−, spin 3/2), 3.69 eV for interstitial Ru (2−), 4.06 eV for Ru on Bi (2−, spin 1/2), 2.24 eV for the Hf vacancy (−, spin 1/2), 4.49 eV for Hf on Ru (2−, spin 1), 4.63 eV for the Bi vacancy (2−, spin 1/2), 4.87 eV for Hf on Pd (2−, spin 1), 2.94 eV for Pd on Hf (−, spin 1/2), 3.10 eV for Pd on Bi (−, spin 1), 3.86 eV for Ru on Bi (−), 4.19 eV for Hf on Ru (−, spin 3/2), 4.35 eV for Hf on Pd (−, spin 5/2), 4.36 eV for Ru on Hf (−, spin 3/2), 4.52 eV for the Bi vacancy (−, spin 1), 4.86 eV for Bi on Pd (−) and 5.54 eV for interstitial Bi (−). Where a defect costs more at a greater charge, by these energies it never takes that charge with the Fermi level in the gap. Ru on Pd (2−) has 4 Hf at 2.75 Å and 4 Bi at 2.76 Å, where Pd had 4 Bi at 2.78 Å and 4 Hf at 2.81 Å.", "The Hf vacancy (4+), the Hf vacancy (3+), the Ru vacancy (4+), the Ru vacancy (3+), the Pd vacancy (2+), the Pd vacancy (+), the Bi vacancy (3+), the Bi vacancy (2+), interstitial Ru (4+), interstitial Ru (3+), Hf on Bi (7+), Hf on Bi (6+), Ru on Pd (4+), Ru on Pd (3+), Ru on Bi (5+), Ru on Bi (4+), Pd on Hf (4+), Pd on Hf (3+), Pd on Ru (4+), Pd on Ru (3+), Pd on Bi (5+), Pd on Bi (4+), Bi on Hf (3+) and Bi on Hf (2+) are left out, since each doesn't hold that charge here, and takes electrons from the valence band or from distant atoms. Interstitial Hf (+), interstitial Bi (2+), Hf on Pd (3+), the Ru vacancy (2−), the Ru vacancy (−), the Pd vacancy (2−), the Pd vacancy (−), interstitial Hf (2−), interstitial Hf (−), interstitial Ru (4−), interstitial Ru (−), interstitial Ru (3−), interstitial Pd (2−), interstitial Pd (−), interstitial Bi (3−), interstitial Bi (2−), Hf on Bi (3−), Hf on Bi (2−), Ru on Hf (2−), Ru on Pd (4−), Ru on Pd (3−), Pd on Ru (2−), Pd on Ru (−), Bi on Hf (3−), Bi on Hf (2−), Bi on Ru (−), Bi on Pd (3−) and Bi on Pd (2−) are left out, since each doesn't hold that charge here, and gives electrons to the conduction band or to distant atoms. Whether a defect holds a charge was tested only in PBEsol or r²SCAN, so a state that is left out might be held with the Fermi level between r²SCAN's band edge and HSE06's. The n-type limit lies beyond r²SCAN's own band edge, so such a state could pin the Fermi level sooner. A hole or an electron in a wide orbital that is made of a band's own states is taken to move with that band's edge from r²SCAN to HSE06. The formation energies above include that change, which is 0.52 eV for the Hf vacancy (2+), 0.39 eV for the Hf vacancy (+, spin 1/2), 0.09 eV for interstitial Hf (2+, spin 1), 0.09 eV for interstitial Ru (+, spin 1/2), 0.26 eV for interstitial Pd (4+), 0.13 eV for interstitial Pd (3+, spin 1/2), 0.18 eV for Hf on Ru (4+), 0.18 eV for Hf on Ru (3+, spin 1/2), 0.18 eV for Hf on Pd (2+), 0.27 eV for Hf on Pd (+, spin 1/2), 0.13 eV for Hf on Bi (+, spin 1), 0.52 eV for Hf on Bi (3+), 0.78 eV for Hf on Bi (5+), 0.26 eV for Hf on Bi (2+, spin 3/2), 0.65 eV for Hf on Bi (4+, spin 1/2), 0.52 eV for Ru on Hf (4+), 0.13 eV for Ru on Hf (3+, spin 1/2), 0.52 eV for Ru on Pd (2+), 0.39 eV for Ru on Pd (+, spin 3/2), 0.26 eV for Pd on Hf (2+), 0.13 eV for Pd on Hf (+, spin 1/2), 0.26 eV for Pd on Bi (3+), 0.26 eV for Bi on Hf (+), 0.09 eV for Bi on Ru (3+, spin 1), 0.13 eV for Bi on Ru (2+, spin 1/2), 0.09 eV for Bi on Ru (4+, spin 1/2), 0.36 eV for Bi on Pd (+), 0.18 eV for Bi on Pd (3+), 0.27 eV for Bi on Pd (2+, spin 1/2), 0.09 eV for Bi on Pd (4+, spin 1/2), 0.09 eV for the Bi vacancy (−, spin 1), 0.27 eV for the Bi vacancy (3−, spin 1), 0.09 eV for the Bi vacancy (2−, spin 1/2), 0.18 eV for the Bi vacancy (4−, spin 1/2), 0.36 eV for interstitial Ru (2−), 0.27 eV for Hf on Ru (2−, spin 1), 0.36 eV for Hf on Ru (4−), 0.18 eV for Hf on Ru (−, spin 3/2), 0.27 eV for Hf on Ru (3−, spin 1/2), 0.09 eV for Hf on Pd (2−, spin 1), 0.27 eV for Hf on Pd (4−, spin 1), 0.09 eV for Hf on Pd (3−, spin 3/2) and 0.13 eV for Ru on Pd (−, spin 1/2)."]}, "run_times": {"this_property": ["Our DFT code, r²SCAN single point (12 atoms, 32 k-points): 10 s on 4 vCPUs (AMD EPYC).", "Our DFT code, HSE06 single point with band energies (12 atoms, 75 k-points, bands at 2 k-points): 2.3 min on 16 vCPUs (AMD EPYC).", "Our DFT code, r²SCAN single point with band energies (12 atoms, 75 k-points, bands at 4 k-points): 17 s on 4 vCPUs (AMD EPYC).", "Our DFT code, r²SCAN DFPT permittivity and Born charges with their ground state (12 atoms, 32 k-points): 19 min on 4 vCPUs (AMD EPYC).", "Our DFT code, r²SCAN DFPT Γ-point phonons with their ground state (12 atoms, 32 k-points): 15 min on 16 vCPUs (AMD EPYC).", "pydefect, finite-size charge corrections, 379 runs: 2 to 7 s each on 4 vCPUs, summing to 13 min.", "Its runs, timed or not, include those on the perfect crystal, and any on an element, but not those behind its hull of competing phases."]}}